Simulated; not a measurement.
{"formula": "Sc2IrAu", "space_group": "P4/mmm", "property": "plasma frequency and Fermi velocity", "method": {"name": "r²SCAN", "program": "The DFT code and BoltzTraP2 26.3.1", "known_error": "In our tests on 28 metals, its plasma frequencies missed the measured ones by 13% in the median and were mostly too high, most of all in the magnets Fe and FeSn, at 1.7 and 2.6 times the measured."}, "notes": ["BoltzTraP2 interpolated the bands from 270 irreducible k-points. The sums over the Fermi surface are at 300 K, without spin–orbit coupling. The plasma frequency is Drude's, unscreened. All electrons are taken to have one mean free path λ, which isn't calculated. Correlations that make electrons heavier are left out."], "caution": "The crystal's structure or ground state is in some doubt; see the notes after the results.", "values": {"plasma_frequency_eV": 5.93, "rms_fermi_velocity_1e5_m_per_s": 7.14, "resistivity_times_mean_free_path_1e-16_ohm_m2": 10.2, "lowest_plasma_frequency_eV": 4.61, "highest_plasma_frequency_eV": 6.49, "resistivity_times_mean_free_path_along_best_axis_1e-16_ohm_m2": 8.49, "resistivity_times_mean_free_path_along_worst_axis_1e-16_ohm_m2": 17.0}, "structure": {"cell": {"a": 4.721, "c": 3.213}, "sites": [["Sc", "2e", 0, 0.5, 0.5], ["Ir", "1a", 0, 0, 0], ["Au", "1c", 0.5, 0.5, 0]], "relaxed_in": "r²SCAN", "starting_structure": "a calculated one from the Alexandria database"}, "ground_state": {"method": "r²SCAN", "program": "dft", "energy_above_hull_meV_per_atom": 54, "magnetic_order": "none"}, "notes_on_the_results": {"notes": ["The plasma frequency is 6.49 eV in the ab plane and 4.61 along c, with a root mean square of 5.93. On their own k-mesh, these sums have 0.47 states per eV and atom at the Fermi level.", "The resistivity times λ is 8.49 × 10⁻¹⁶ Ω m² in the ab plane and 17.0 along c, with a harmonic mean of 10.2.", "The remaining notes are on the crystal's structure and ground state.", "Another structure of this formula, one from Alexandria in space group P4/mmm too but with its atoms arranged differently, lies 39 meV per atom below the crystal."]}, "run_times": {"this_property": ["r²SCAN single point with band energies, 3 runs (4 atoms, 588 k-points): from 13 s (bands at 110 k-points) to 14 s (bands at 320 k-points) on 4 vCPUs (Intel Xeon), summing to 40 s.", "BoltzTraP2, band interpolation and Boltzmann transport, 2 runs (4 atoms, 6 bands): 9 s (270 irreducible k-points) and 13 s (110 irreducible k-points) on 4 vCPUs (AMD EPYC).", "Together these used 4.1 vCPU-minutes."]}}